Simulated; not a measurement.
{"formula": "MgFeGe2O6", "space_group": "C2/c", "property": "relaxed structure and formation energy", "method": {"name": "r²SCAN+U (U = 2.5 eV on Fe)", "program": "dft", "known_error": "On oxides and halides with a U in our tests, it missed measured formation enthalpies by 0.03 eV per atom and volumes by 1% on average. Its competing phases and elements may have used one too. Put on one zero, their energies agreed within 0.13 meV per atom in nine of ten, but about one magnetic run in fifty ended in another state."}, "notes": ["A learned potential took the relaxation's first steps, and DFT finished it. No distortion of lower symmetry was looked for, except any that an order of spins or orbitals brings, so the crystal may be unstable against one.", "The hull is built from a list of measured and predicted phases of these elements, in the same method. Most of those were relaxed by a learned potential and then loosely by DFT, which in a few left the potential's cell as it was.", "The energies of the metals with a U, and of O₂, F₂ and Cl₂, each have a shift that is fitted to measured formation enthalpies.", "A label such as O1 counts that element's sites, in the structure's order.", "The formation energy is relative to hcp Mg, Fe's fitted energy, diamond Ge and O₂'s fitted energy.", "The relaxed crystal is itself among the listed phases, one from the Materials Project.", "Its gap is called direct or indirect in the zone of the magnetic cell, which is twice as large as the crystal's primitive cell and folds its bands.", "In our tests on oxides, the gap in r²SCAN with a U missed measured ones by 0.5 eV on average, and was about as often too wide as too narrow.", "r²SCAN+U can choose the wrong magnetic order, or give one to a crystal that really has none."], "caution": "Some of these results are doubtful; see the notes after them.", "structure": {"cell": {"a": 9.671, "b": 9.041, "c": 5.174, "beta": 99.8}, "sites": [["Mg", "4e", 0, 0.2294, 0.25], ["Fe", "4e", 0, 0.5913, 0.25], ["Ge", "8f", 0.198, 0.0941, 0.7886], ["O", "8f", 0.1147, 0.2391, 0.6151], ["O", "8f", 0.1194, 0.405, 0.141], ["O", "8f", 0.1395, 0.0696, 0.0997]], "relaxed_in": "r²SCAN+U (U = 2.5 eV on Fe)", "before_relaxation": {"source": "a calculated one from the Materials Project", "space_group": "C2/c", "cell": {"a": 9.803, "b": 9.177, "c": 5.252, "beta": 100.37}, "sites": [["Mg", "4e", 0, 0.2289, 0.25], ["Fe", "4e", 0, 0.5924, 0.25], ["Ge", "8f", 0.1991, 0.0942, 0.7856], ["O", "8f", 0.1148, 0.239, 0.6145], ["O", "8f", 0.118, 0.4051, 0.1413], ["O", "8f", 0.1403, 0.069, 0.0951]]}}, "values": {"formation_energy_eV_per_atom": -2.1, "energy_above_hull_meV_per_atom": 9, "band_gap_eV": 1.3, "gap_is_direct": true, "least_direct_gap_eV": 1.3, "density_g_per_cm3": 4.79, "volume_Å3_per_atom": 11.15, "magnetic_order": "antiferromagnetic", "kind_of_order_is_decided_in_this_method": true, "net_moment_μB_per_formula_unit": 0.0, "dimensions_of_bonding": 3, "is_polar": false, "nearest_neighbours_Å": {"Ge–O": 1.71, "Mg–O": 2.02, "Fe–O": 2.08}, "neighbours": {"Mg": "6 O (2 at 2.02, 2 at 2.10 and 2 at 2.21 Å) [MgO₆ octahedron, angles 82 to 98°]", "Fe": "6 O (2 at 2.08, 2 at 2.15 and 2 at 2.17 Å) [FeO₆ octahedron, angles 78 to 98°]", "Ge": "4 O (1 at 1.71, 1 at 1.74 and 2 at 1.81 Å) [GeO₄ tetrahedron, angles 105 to 118°]", "O1": "1 Ge at 1.71 Å, 1 Mg at 2.02 Å and 1 Fe at 2.08 Å", "O2": "1 Ge at 1.74 Å, 1 Mg at 2.10 Å and 2 Fe at 2.15 and 2.17 Å", "O3": "2 Ge at 1.81 Å (118° apart) and 1 Mg at 2.21 Å"}, "shortest_distances_of_other_pairs_Å": {"Mg–Fe": 3.05, "Fe–Fe": 3.07, "Ge–Ge": 3.1, "Mg–Ge": 3.33, "Fe–Ge": 3.4}, "lowest_mixture_of_other_formulas": [{"formula": "MgGeO3", "space_group": "C2/c", "share_of_atoms": 0.5, "formation_energy_eV_per_atom": -2.44, "structure_is_from": "the Materials Project"}, {"formula": "Fe2GeO4", "space_group": "Fd-3m", "share_of_atoms": 0.35, "formation_energy_eV_per_atom": -1.718, "structure_is_from": "the Materials Project"}, {"formula": "GeO2", "space_group": "P4_2/mnm", "share_of_atoms": 0.15, "formation_energy_eV_per_atom": -1.917, "structure_is_from": "the Materials Project"}], "energy_above_that_mixture_meV_per_atom": 9}, "notes_on_the_results": {"notes": ["Through its 6 O, Mg shares edges with 3 Fe, and corners with 8 Ge. Through its 6 O, Fe shares edges with 3 Mg and 2 Fe, and corners with 6 Ge. Through its 4 O, Ge shares corners with 4 Mg, 3 Fe and 2 Ge (Ge–O–Ge 118°).", "Another structure of this formula, one from the Materials Project in space group P2_1/c, lies 9 meV per atom above the crystal.", "Occupations of the d shells' natural orbitals, out of 1 for each spin, with U = 2.5 eV on Fe: Fe, majority 1.00 × 3, 0.99 × 2 and minority 0.98, 0.11, 0.09, 0.03 × 2.", "The electrons with a U may settle in several states, and this is the lowest that a search found in this cell."]}, "run_times": {"relaxation_and_ground_state": ["r²SCAN+U single point, 9 runs: from 11 s (20 atoms, 48 k-points, light settings) to 2.4 min (40 atoms, 96 k-points, spin-polarised) on 4 vCPUs, summing to 5.0 min.", "r²SCAN+U single point, 12 runs (spin-polarised): from 7 s (40 atoms, 12 k-points, light settings) to 20 s (20 atoms, 192 k-points) on 16 vCPUs, summing to 2.6 min.", "r²SCAN+U search for the lowest filling of the orbitals, 2 runs (spin-polarised, light settings): 23 s (40 atoms, 6 k-points) and 76 s (20 atoms, 12 k-points) on 4 vCPUs (Intel Xeon).", "r²SCAN+U relaxation (20 atoms, 48 k-points, spin-polarised, 6 steps): 68 s on 4 vCPUs (Intel Xeon Platinum 8488C).", "r²SCAN+U single point with band energies, 2 runs (40 atoms, 96 k-points, spin-polarised): 59 s (bands at 11 k-points) and 94 s (bands at 46 k-points) on 16 vCPUs (Intel Xeon).", "Together these used 1.9 vCPU-hours."]}}